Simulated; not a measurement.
{"formula": "ZnInSnSe4", "space_group": "Imma", "property": "Mössbauer parameters", "of": {"nucleus": "119Sn"}, "method": {"name": "r²SCAN+rVV10", "program": "dft", "known_error": "In our tests its isomer shifts missed 27 measured ones by 0.12 mm/s on average, and its splittings were typically a quarter off, and too large for tin(II)."}, "notes": ["The parameters are for atoms at rest. Velocities are for the γ ray of 23.87 keV. The splitting has the sign of eQVzz, for the excited level's tabulated quadrupole moment Q of −132 mb (Stone, IAEA, INDC(NDS)-0833, 2021).", "The isomer shift is against CaSnO₃ or SnO₂, from the density at the nucleus by a straight line that is fitted to the measured shifts of 27 sites. How well it ranks similar crystals hasn't been tested.", "Spin–orbit coupling is left out, which can move the gradients at and beside In and Sn. In our tests it moved some heavy elements' by next to nothing, and Bi's in Bi₂Se₃ by over half."], "values": {"sites": {"Sn": {"isomer_shift_mm_per_s": 2.71, "quadrupole_splitting_mm_per_s": -0.08, "Vzz_1e21_V_per_m2": 0.95, "asymmetry": 0.44, "Vzz_axis": "at 78° to its shortest bond (to Se)"}}}, "structure": {"cell": {"a": 7.784, "b": 7.965, "c": 11.342}, "sites": [["Zn", "4e", 0, 0.25, 0.6271], ["In", "4a", 0, 0, 0], ["Sn", "4c", 0.25, 0.25, 0.25], ["Se", "8h", 0, 0.0024, 0.7561], ["Se", "8i", 0.2433, 0.25, 0.0024]], "relaxed_in": "r²SCAN+rVV10", "starting_structure": "a calculated one from the Alexandria database"}, "ground_state": {"method": "r²SCAN+rVV10", "program": "dft", "energy_above_hull_meV_per_atom": 82, "magnetic_order": "none"}, "notes_on_the_results": {"notes": ["By Löwdin's projections, Sn's valence shell holds 1.59 s and 1.89 p electrons, of which the p orbital along the axis of Vzz holds 0.63 electrons, and the two across it 0.63 each on average. These counts move charge from anions to cations, so they compare only between sites with like neighbours, and to about 0.03 electron. In our tests an imbalance of under 0.2 electron followed the gradient poorly. In a few test crystals an s electron was worth about +3.6 mm/s of shift, and a p electron −0.4."]}, "run_times": {"this_property": ["r²SCAN+rVV10 single point with electric field gradients, 2 runs (14 atoms): 14 s (300 k-points) and 17 s (8×8×8 k-mesh) on 16 vCPUs (AMD EPYC).", "r²SCAN+rVV10 single point (14 atoms, 300 k-points): 19 s on 16 vCPUs (AMD EPYC).", "Together these used 13 vCPU-minutes."]}}